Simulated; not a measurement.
{"formula": "MgNb2O4", "space_group": "Pbcm", "property": "large polarons", "method": {"name": "r²SCAN, by Fröhlich's model and Feynman's solution of it, from the band masses, the Born charges and the vibrations at Γ", "program": "dft", "known_error": "In our tests on six simple semiconductors and halides, the electrons' coupling lay within 20% of the value that follows from measurements in five (listed by Devreese, arXiv:cond-mat/0004497) and was half of it in CuCl (whose measured phonon we took from memory), and holes, edges of d or f bands and compounds of Pb, Bi or Po weren't tested."}, "notes": ["Masses are in electron masses, at the polar phonons' energy from each band edge, and α is the Fröhlich coupling. The model leaves out short-range forces, which can trap a carrier whatever its α.", "Here k is in the reciprocal vectors of the cell that is given.", "The remaining notes are on the crystal's structure and ground state.", "The crystal lies 37 meV per atom above another structure of this formula, one from our own calculations in space group Pnnm.", "The gap in r²SCAN is typically 20 to 30% too narrow, by our tests."], "caution": "Some of these results are doubtful; see the notes after them.", "structure": {"cell": {"a": 4.997, "b": 11.007, "c": 5.773}, "sites": [["Mg", "4d", 0.1876, 0.0034, 0.25], ["Nb", "4c", 0.344, 0.25, 0], ["Nb", "4d", 0.1603, 0.7443, 0.25], ["O", "4d", 0.477, 0.866, 0.25], ["O", "4d", 0.4948, 0.1298, 0.25], ["O", "8e", 0.0082, 0.1267, 0.5032]], "relaxed_in": "r²SCAN", "starting_structure": "a guess, made by putting other elements into another crystal's structure, and relaxing or resizing it with learned potentials"}, "values": {"electron_frohlich_coupling": null, "electron_polaron_binding_meV": null, "electron_polaron_mass_m_e": null, "hole_frohlich_coupling": null, "hole_polaron_binding_meV": null, "hole_polaron_mass_m_e": null, "mean_longitudinal_polar_phonon_meV": null}, "ground_state": {"method": "r²SCAN", "program": "dft", "energy_above_hull_meV_per_atom": 37, "magnetic_order": "none"}, "notes_on_the_results": {"notes": ["A vibration at Γ is too near zero to tell whether the crystal would distort. It lies at 18i cm⁻¹, and its kinetic energy is 74% Nb and 25% O.", "ε∞ is 8.02. What follows is for the undistorted crystal, and leaves out any vibration that stays imaginary with the long wave's own field. By the others, 1/ε∞ − 1/ε₀, as a mean over directions, is 0.0547. The longitudinal polar modes that screen most lie between 19 and 86 meV. One mean stands for them only roughly. Of all this, only ε∞ counts as a value.", "Electrons, at a point near k = (0, 0, 0.4): the conductivity mass is 0.91, and α uses ⟨√m⟩² = 1.0. Summed over the polar modes, α is 0.89, and with a mean phonon of 54 meV the length √(ħ/2mω) is 8.2 Å. The polaron is bound by 48.7 meV, and its mass is 1.1. By direction and band, the masses run from about 0.80 to 2.6 or more, so one mass stands for them only roughly. None of these numbers for the electrons counts as a value, since the crystal may distort, and since their band is so far from a parabola that the fitted conductivity mass may be far too light, and since in r²SCAN another valley at a point near k = (0.26, 0, 0.18), or a flat stretch of the band, lies within 0.05 eV of their edge, and the model leaves that out.", "Holes, at Γ: the conductivity mass is 0.73, and α uses ⟨√m⟩² = 0.73. Summed over the polar modes, α is 0.77, and with a mean phonon of 56 meV the length √(ħ/2mω) is 9.7 Å. The polaron is bound by 43.2 meV, and its mass is 0.83. None of these numbers for the holes counts as a value, since the crystal may distort.", "With so narrow a calculated gap, ε∞ and a light band's mass can be far off, and the polarons' values with them."]}, "run_times": {"this_property": ["r²SCAN DFPT Γ-point phonons, permittivity and Born charges with their ground state (28 atoms, 48 k-points, further k-points of its own for the field's response): 1.9 min on 16 vCPUs (AMD EPYC).", "r²SCAN single point with band energies, 2 runs (28 atoms, 36 k-points): 10 s (bands at 56 k-points) and 15 s (bands at 106 k-points) on 16 vCPUs (AMD EPYC).", "r²SCAN single point with band energies, 4 runs (28 atoms, 36 k-points): from 9 s (bands at 1 k-point) to 16 s (bands at 10 k-points) on 4 vCPUs (AMD EPYC), summing to 53 s.", "Together these used 40 vCPU-minutes."]}}